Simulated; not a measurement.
{"formula": "Sc2Rh5GaB2", "space_group": "P4/mbm", "property": "Bader charges", "method": {"name": "r²SCAN, with Bader's analysis of the density", "program": "our DFT code", "known_error": "In our tests on over 100 crystals, our DFT code's and VASP's mean charges of an element differed by 0.01 e in the median, and by about 0.3 e at most, in perchlorates, where our DFT code's match a calculation with all the electrons."}, "notes": ["Sites are numbered by element in the order of the structure's list, and are given only where an element's atoms differ by 0.05 e or more.", "A Bader charge is not an oxidation state: in a salt it's usually smaller, and in an alloy it also counts how the atoms share the space.", "Our own script averages the atoms' charges, and gives any maximum of the density on a bond between two like atoms of a non-metal or metalloid to those atoms.", "Electrons between the atoms, as in an electride, count as an atom's unless the density has a maximum there."], "values": {"mean_charges_e": {"Sc": 1.65, "Rh": -0.69, "Ga": 0.4, "B": -0.12}, "charges_of_unlike_sites_e": {"Rh1": -0.6, "Rh2": -0.71}, "mean_basin_volumes_Å3": {"Sc": 9.8, "Rh": 16.9, "Ga": 12.2, "B": 7.5}}, "structure": {"cell": {"a": 9.256, "c": 3.06}, "sites": [["Sc", "4g", 0.1746, 0.6746, 0], ["Rh", "2c", 0, 0.5, 0.5], ["Rh", "8j", 0.0711, 0.2164, 0.5], ["Ga", "2a", 0, 0, 0], ["B", "4g", 0.3753, 0.8753, 0]], "relaxed_in": "r²SCAN", "starting_structure": "a measured one from the Crystallography Open Database"}, "ground_state": {"method": "r²SCAN", "program": "our DFT code", "energy_above_hull_meV_per_atom": 0, "magnetic_order": "none"}, "run_times": {"this_property": ["Our DFT code, r²SCAN single point with Bader charges (20 atoms, 320 k-points): 12 s on 16 vCPUs (AMD EPYC)."]}}